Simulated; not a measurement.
{"reaction": "ZrF(NMe2)3 → Zr(NMe2)3 + F", "what": "Loss of F from tris(dimethylamido)fluorozirconium as a radical, in the gas", "ligands": {"NMe2": "dimethylamido"}, "about": "Each species is calculated as one uncharged molecule in vacuum, in its lowest form found, whatever its form in a real solid, liquid or vapour. Molecules are chosen to fill series, and some have never been made.", "series": ["Loss of F from MF(NMe2)3 as a radical, in the gas", "Loss of X from Zr(NMe2)3X as a radical, in the gas", "Loss of F from ZrFZ3 as a radical, in the gas"], "method": {"program": "The DFT code, in Gaussian basis sets, with all electrons and scalar relativity (X2C).", "structures": "Shapes, conformers and spins were searched with the learned potential OrbMol-v2. The lowest few of each spin were then relaxed in PBE0-D3(BJ), which also gave the harmonic vibrations. That used x2c-TZVPPall on C and H, and the energies' basis on other atoms.", "energies": "Single points on those structures, each with a search for lower electronic states, in x2c-TZVPPall (quadruple zeta from K on) with added diffuse functions, and with no counterpoise correction. Open shells are unrestricted, and so is a singlet where that lowers it. Each species has the spin that is lowest in ωB97M-V, which is the main method. ωB97M(2) is a double hybrid. Its second-order term can fail badly for a partly filled d shell, above all in the first row.", "CCSD(T)": "On restricted Hartree–Fock orbitals, in x2c-TZVPPall, plus MP2's change on going to x2c-QZVPPall with added diffuse functions. Hf to Hg instead have cc-pwCVTZ-PP and cc-pwCVQZ-PP, with core potentials. The valence is correlated, with any shells just under it, and the rest is frozen. It isn't extrapolated to a complete basis.", "thermal_terms": "An ideal gas at 1 bar, of rigid rotors with PBE0-D3(BJ)'s unscaled harmonic vibrations. The entropy of modes under about 100 cm⁻¹ is damped by Grimme's formula. Only one conformer counts, so entropies and free energies of floppy molecules are rough. All the methods share these terms, and the spin–orbit shift.", "charges_and_bond_orders": "Intrinsic charges and spin populations come from the DFT code's own form of intrinsic atomic orbitals, and bond orders are Wiberg–Mayer indices in similar orbitals.", "spin_orbit_coupling": "Its shift is that of self-consistent two-component PBE0, in a triple-zeta basis with spin–orbit core potentials on heavy atoms. A light degenerate radical has its first-order lowering instead, and a free F, Cl or Br atom has its hydride's shift plus that lowering (an atom's from the DFT code's built-in PBE atom)."}, "check_against_measurements": "This reaction counts as unchecked, as the check had too few cases like it. On 30 measured transition metals' bond enthalpies (nearly all to F, Cl or methyl, and none of them to Zr or Hf), ωB97M-V is off by a mean of 18 kJ/mol (4.8%), and passes the marks that were set beforehand.", "check_of_the_search": "Of 139 random reactions that were searched again, with 2.5 times the effort and other random starts, 0 of 263 species and 2 of 32 saddles came out over 4 kJ/mol lower. The largest fall in a barrier was 41 kJ/mol (13%). The reaction enthalpies moved by a mean of 0.1 kJ/mol (0.04%). That leaves out 1 whose repeat hadn't ended.", "products_less_reactants": {"enthalpy_at_298_K_kJ_per_mol": {"ωB97M-V": 664.0, "PBE0-D3(BJ)": 643.1, "r²SCAN-D4": 654.1, "ωB97M(2)": 658.5, "CCSD(T)": 655.6}, "agreement": "The 5 values agree on its sign. They span 21 kJ/mol, or 3% of ωB97M-V's.", "its_parts_kJ_per_mol": {"ωB97M-V electronic energy": 668.6, "spin–orbit shift": -1.7, "PBE0-D3(BJ) zero-point energy": -5.3, "heating to 298 K": 2.4}, "PBE0-D3(BJ)_entropy_at_298_K_J_per_mol_K": 132, "ωB97M-V_Gibbs_energy_at_1_bar_kJ_per_mol": {"298 K": 625, "500 K": 597, "700 K": 569}, "D3(BJ)_dispersion's_part_of_PBE0's_value_kJ_per_mol": 4.9}, "the_broken_bond_in_PBE0-D3(BJ)": {"ligand": "F", "distances_Å": {"Zr–F": 1.947}, "bond_order": 0.72, "relaxed_force_constant_N_per_m": 317, "ligand's_intrinsic_charge_e": -0.56, "ligand's_Bader_charge_e": -0.76, "electronic_energy_to_part_the_unrelaxed_fragments_kJ_per_mol": 670, "their_relaxation_afterwards_kJ_per_mol": {"the rest": -22, "the ligand": 0}}, "ceilings_on_the_rate": {"method": "A rough ceiling, as no path was searched: the equilibrium constant, times the rate at which the two products would rejoin if every collision of hard spheres 5 Å across did so, and at most kT/h. A barrier to rejoining, a change of spin or the need to line up makes the real rate lower, perhaps by powers of ten. It's the forward rate alone, in the high-pressure limit, so a small molecule at a reactor's pressure can be far slower, and a surface far faster. The rates aren't checked against measurements, and an error of 10 kJ/mol changes one 8-fold at 300 °C. The methods share their entropies, whose error can be tenfold too, and isn't in the spread.", "200 °C": {"log10_of_the_rate_per_s": {"ωB97M-V": -56.3, "PBE0-D3(BJ)": -54.0, "r²SCAN-D4": -55.2, "ωB97M(2)": -55.7, "CCSD(T)": -55.4}, "spread_across_methods_in_powers_of_ten": 2.3, "in_ωB97M-V": {"set_by": "the products' parting", "ΔH_kJ_per_mol": 664, "log10_of_the_prefactor_of_exp(−ΔH/RT)_per_s": 17.0}}, "300 °C": {"log10_of_the_rate_per_s": {"ωB97M-V": -43.5, "PBE0-D3(BJ)": -41.6, "r²SCAN-D4": -42.6, "ωB97M(2)": -43.0, "CCSD(T)": -42.8}, "spread_across_methods_in_powers_of_ten": 1.9, "in_ωB97M-V": {"set_by": "the products' parting", "ΔH_kJ_per_mol": 664, "log10_of_the_prefactor_of_exp(−ΔH/RT)_per_s": 17.0}}, "400 °C": {"log10_of_the_rate_per_s": {"ωB97M-V": -34.5, "PBE0-D3(BJ)": -32.9, "r²SCAN-D4": -33.8, "ωB97M(2)": -34.1, "CCSD(T)": -33.9}, "spread_across_methods_in_powers_of_ten": 1.6, "in_ωB97M-V": {"set_by": "the products' parting", "ΔH_kJ_per_mol": 664, "log10_of_the_prefactor_of_exp(−ΔH/RT)_per_s": 17.0}}}, "species": [{"species": "ZrF(NMe2)3", "name": "tris(dimethylamido)fluorozirconium", "formula": "C6H18FN3Zr", "spin": "singlet", "starts_relaxed": {"by the learned potential": 32, "by DFT, until clearly higher": 1}, "in_PBE0-D3(BJ)": {"bonds_to_the_centre": [{"ligand": "F", "count": 1, "distances_Å": {"Zr–F": 1.947}, "bond_order": 0.72, "relaxed_force_constant_N_per_m": 317, "ligand's_intrinsic_charge_e": -0.56}, {"ligand": "NMe2", "count": 3, "distances_Å": {"Zr–N": 2.033}, "bond_order": 0.99, "relaxed_force_constant_N_per_m": 292, "ligand's_intrinsic_charge_e": -0.31}], "angles_degrees": {"F–Zr–N": [111, 112], "N–Zr–N": [107]}, "centre's_charge_e": {"intrinsic": 1.5, "Bader": 2.46}, "dipole_moment_D": 2.04, "highest_filled_level_eV": -6.12, "orbital_gap_eV": 5.78, "zero_point_energy_kJ_per_mol": 644.7, "entropy_at_298_K_J_per_mol_K": 553, "strongest_harmonic_infrared_bands_[cm⁻¹,km/mol]": [[549, 162], [982, 398], [1291, 156], [2970, 638], [3008, 243]], "atoms_Å": "Zr 0.000 0.000 0.000; F 0.552 1.290 -1.350; C -1.850 1.907 1.273; N -0.851 0.918 1.602; C -0.601 0.825 3.015; H -2.003 1.969 0.188; H -1.566 2.913 1.614; H -2.826 1.668 1.720; H -1.505 0.531 3.567; H 0.169 0.079 3.217; H -0.264 1.784 3.435; C -2.656 -1.736 -0.275; N -1.360 -1.318 -0.739; C -1.003 -1.904 -2.009; H -2.700 -2.824 -0.126; H -3.449 -1.476 -0.991; H -2.891 -1.258 0.677; H -0.020 -1.550 -2.345; H -0.946 -3.000 -1.953; H -1.722 -1.647 -2.800; C 1.799 -2.498 0.815; N 1.577 -1.083 0.687; C 2.731 -0.298 1.056; H 2.639 -2.838 0.192; H 2.033 -2.778 1.852; H 0.908 -3.052 0.513; H 2.536 0.775 0.928; H 3.009 -0.449 2.109; H 3.609 -0.539 0.441"}}, {"species": "Zr(NMe2)3", "name": "tris(dimethylamido)zirconium", "formula": "C6H18N3Zr", "spin": "doublet", "⟨S²⟩_in_ωB97M-V": 0.752, "starts_relaxed": {"by the learned potential": 32, "by DFT, until clearly higher": 1}, "in_PBE0-D3(BJ)": {"bonds_to_the_centre": [{"ligand": "NMe2", "count": 3, "distances_Å": {"Zr–N": 2.038}, "bond_order": 1.01, "relaxed_force_constant_N_per_m": 280, "ligand's_intrinsic_charge_e": -0.32}], "angles_degrees": {"N–Zr–N": [120]}, "centre's_charge_e": {"intrinsic": 0.97, "Bader": 1.82}, "centre's_intrinsic_spin_population": 1.06, "dipole_moment_D": 0.15, "highest_filled_level_eV": -3.89, "orbital_gap_eV": 3.01, "zero_point_energy_kJ_per_mol": 639.4, "entropy_at_298_K_J_per_mol_K": 526, "strongest_harmonic_infrared_bands_[cm⁻¹,km/mol]": [[549, 135], [982, 383], [1288, 153], [2968, 727], [3006, 228]], "atoms_Å": "Zr 0.000 0.000 0.000; C 1.768 2.464 -0.883; N 0.737 1.900 -0.054; C 0.171 2.877 0.843; H 2.158 1.722 -1.584; H 1.389 3.305 -1.481; H 2.613 2.841 -0.289; H 0.935 3.313 1.503; H -0.584 2.424 1.495; H -0.311 3.705 0.303; C -2.217 -1.719 1.071; N -1.838 -0.353 0.808; C -2.877 0.574 1.168; H -1.401 -2.409 0.830; H -3.095 -2.025 0.484; H -2.457 -1.877 2.132; H -3.108 0.536 2.243; H -2.591 1.600 0.924; H -3.810 0.362 0.627; C 2.380 -1.300 -1.291; N 0.989 -1.499 -0.965; C 0.509 -2.780 -1.409; H 2.557 -1.315 -2.376; H 3.017 -2.074 -0.840; H 2.740 -0.338 -0.911; H -0.555 -2.899 -1.192; H 0.632 -2.901 -2.495; H 1.046 -3.610 -0.926"}}, {"species": "F", "name": "fluorine atom", "formula": "F", "smiles": "[F]", "spin": "doublet", "⟨S²⟩_in_ωB97M-V": 0.752}], "run_times": ["search over shapes, conformers and spins, with the learned potential OrbMol-v2, 2 runs (28 to 29 atoms): 146 to 249 s each on 4 vCPUs (AMD EPYC).", "PBE0-D3(BJ) relaxations and vibrations, in the DFT code, 2 runs (28 to 29 atoms): 170 to 262 s each on 16 vCPUs (AMD EPYC).", "single points in four functionals, with PBE0's charges and bond orders, in the DFT code, 2 runs (28 to 29 atoms): 101 to 202 s each on 16 vCPUs (AMD EPYC).", "PBE0-D3(BJ) relaxations and vibrations, in the DFT code (1 atoms): 4 s on 4 vCPUs (AMD EPYC).", "single points in four functionals, with PBE0's charges and bond orders, in the DFT code (1 atoms): 3 s on 4 vCPUs (AMD EPYC).", "PBE0 single points without and with spin–orbit coupling, in the DFT code, 2 runs (28 to 29 atoms): 18 to 133 s each on 8 vCPUs (AMD EPYC).", "CCSD(T) in a triple-zeta basis, and MP2 in a quadruple-zeta one, in the DFT code, 2 runs (28 to 29 atoms): 58 to 113 s each on one H200.", "PBE0 single points without and with spin–orbit coupling, in the DFT code (2 atoms): 3 s on 4 vCPUs (AMD EPYC).", "CCSD(T) in a triple-zeta basis, and MP2 in a quadruple-zeta one, in the DFT code (1 atoms): 4 s on 4 vCPUs (AMD EPYC).", "PBE0-D3(BJ) single points of the two unrelaxed fragments, in the DFT code (28 atoms): 35 s on 8 vCPUs (AMD EPYC)."]}